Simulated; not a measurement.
{"formula": "RbLuMgS3", "space_group": "Cmcm", "property": "spin–orbit splittings at the band edges", "method": {"name": "r²SCAN with spin–orbit coupling", "program": "dft", "known_error": "In our tests on 11 semiconductors with no atom heavier than tellurium, r²SCAN's split-off energies were typically 5% under the measured ones (in Carrier and Wei, arXiv:cond-mat/0403409), while its gaps are usually too narrow, and its spin splittings have had only one test against measurement (Sakano et al., arXiv:1205.3005)."}, "notes": ["The bands, and so the gap, were made self-consistent with spin–orbit coupling, with no atom moved.", "The crystal has an inversion, which with time reversal keeps every level twofold, so no band's spins are split.", "Coordinates of k are in the reciprocal axes of the conventional cell.", "The remaining notes are on the crystal's structure and ground state.", "The gap in r²SCAN+rVV10 is typically 20 to 30% too narrow, by our tests."], "caution": "Some of these results are doubtful; see the notes after them.", "values": {"r²SCAN_gap_without_the_coupling_eV": 3.34, "r²SCAN_gap_with_the_coupling_eV": 3.31, "valence_top_at": "Γ", "conduction_bottom_at": "zone-boundary point k = (0, 1, 0)", "valence_spin_splitting_meV": 0, "valence_spin_splitting_coefficient_α_eV_Å": 0, "conduction_spin_splitting_meV": 0, "conduction_spin_splitting_coefficient_α_eV_Å": 0}, "structure": {"cell": {"a": 4.003, "b": 14.574, "c": 10.505}, "sites": [["Rb", "4c", 0, 0.2623, 0.25], ["Lu", "4a", 0, 0, 0], ["Mg", "4c", 0, 0.5412, 0.25], ["S", "4c", 0, 0.9461, 0.25], ["S", "8f", 0, 0.3806, 0.5514]], "relaxed_in": "r²SCAN+rVV10", "starting_structure": "a calculated one from the Open Quantum Materials Database"}, "ground_state": {"method": "r²SCAN+rVV10", "program": "dft", "energy_above_hull_meV_per_atom": 69, "magnetic_order": "none"}, "notes_on_the_results": {"notes": ["Without the coupling, the valence edge at Γ has three levels within 70 meV. With it, the second pair of levels there lies 28 meV lower than the first, and the third 109 meV lower. The closest fit to one threefold level has a split-off energy of 74 meV. That doesn't count as a value, since without the coupling another level lies only 100 meV beyond them, and may be among those pairs.", "Without the coupling, the conduction edge isn't a threefold level that lies clear of the other bands, so it gets no split-off energy."]}, "run_times": {"this_property": ["r²SCAN single point, 2 runs (12 atoms): 11 s (48 k-points) and 16 s (144 k-points) on 4 vCPUs (Intel Xeon).", "r²SCAN single point with band energies, 3 runs (12 atoms, 48 k-points): from 14 s (bands at 12 k-points) to 19 s (bands at 52 k-points) on 4 vCPUs (Intel Xeon), summing to 48 s.", "r²SCAN+SOC single point with band energies (12 atoms, 48 k-points, with a search for the band edges over many further k-points): 16 s on 16 vCPUs (Intel Xeon).", "Together these used 9.3 vCPU-minutes."]}}